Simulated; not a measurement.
{"material": "ZrO2 with Ge on 3.12% of the cation sites and Ce on 3.12% of the cation sites, stress-free", "series": ["Fluorite oxides with 1 Ge on cation sites and 1 Ce on cation sites, in a cell of 32 formula units, stress-free: the host changes", "ZrO2 with 1 Ge on cation sites and 1 X on cation sites, in a cell of 32 formula units, stress-free: the element X changes", "ZrO2 with n Ge on cation sites and n Ce on cation sites, in a cell of 32 formula units, stress-free: the number n changes"], "method": "Plane-wave PAW DFT in our DFT code, with static nuclei, in a neutral periodic cell of 32 formula units, Zr30GeCeO64. Structures were searched with the learned potential PET-MAD, which also proposed the steps, and relaxed on r²SCAN+rVV10's forces at the k-point (¼, ¼, ¼). Values in r²SCAN, PBEsol and LDA are each relaxed again in that functional, on its own lattice, and HSE06's are single points on the r²SCAN+rVV10 structures. Energies, gaps and charges are taken on four k-points that include Γ, after a search for lower electronic states, which also tries spin in the main method, and in the others if the gap is narrow. A gap is between the last filled and the first empty level there, a defect's included. The smooth cutoff is centred at 570 eV, or 510 eV in HSE06. The cell's edges are free and its angles held, but for the monoclinic phase's own. The polar phase's long axis is a, its polar and spacer layers alternate along b, and its polar axis is c. Space groups are those of the pure oxides. Each phase was tested for a plateau by relaxing its atoms further, towards 0.001 eV/Å, and then its cell if they moved, and any fall of over 0.5 meV per formula unit was kept. The cations are in one fixed quasi-random arrangement. Coordinations are Hoppe's effective ones, with their weighted bond lengths. The search for the tetragonal phase leans against forms in which Hf and Zr lose their eighth bond, and of two searches for a sevenfold phase, one that keeps it whole is preferred to one that half collapses. Two cells' levels are lined up by the mean electrostatic potential at their O atoms. There is no vibrational, surface or interface energy.", "known_errors": ["The checks against measurements give mean differences, for r²SCAN+rVV10 unless another method is named. Our marks were set beforehand. A value's is in brackets, and changes between compositions or stresses have to be within 50% of their size, with 80% going the right way.", "The polar phase's lattice constants, against measured ones of HfO2 with Ce, Y or Zr and of ZrO2: 0.6% off on 16 values (mark 1%). This met our marks.", "The HSE06 gap, against a film of Hf0.5Zr0.5O2: 6% too high on 1 value (mark 10%). This met our marks.", "The tetragonal phase's energy over the monoclinic's at 0 K, against the heats of that change in hot HfO2 and ZrO2: 28% too high on 2 values (mark 30%); the change is 98% off. This missed our marks.", "Whether the dopants with which one lab found a high remanent polarisation (Y, La, Sr, Ba, Nd, Sm and Er) favour polar over monoclinic HfO2, at 6.25%, more than those with a low one (Al, Ga, In, Mg, Co and Ni): 42 of 42 pairs go the right way. This met our marks. The order within either group wasn't tested.", "Which way HfO2's phases move with more Y, Sr, Ba, Mg or Ce, against experiment: 5 of 6 go the right way. This met our marks. The wrong one is Mg's.", "Other dopants weren't checked, nor the effects of vacancies or strain.", "VASP's r²SCAN+rVV10 differs by 6% on 23 energies (of 36 meV per formula unit on average).", "In undoped crystals, on 33 energies (of 47 meV per formula unit on average), the differences from the RPA are 6% for r²SCAN+rVV10, 33% for r²SCAN, 13% for PBEsol, 35% for LDA and 50% for HSE06.", "A doped cell's stress-free phases are searched twice, the second time harder. So a lower form may remain.", "Another quasi-random arrangement of the dopants changed 84 energies between phases by 24% on average, and 28 meV per formula unit at most."], "energy_over_the_polar_phase_meV_per_formula_unit": {"monoclinic (P2₁/c)": {"r²SCAN+rVV10": -24.2, "r²SCAN": -40.6, "PBEsol": -42.6, "LDA": -29.3, "HSE06": -55.2, "methods_agree_on_the_sign": "yes"}, "antipolar orthorhombic (Pbca)": {"r²SCAN+rVV10": 4.4, "r²SCAN": 10.3, "PBEsol": 5.4, "LDA": 1.8, "HSE06": 14.1, "methods_agree_on_the_sign": "too close to tell"}, "tetragonal (P4₂/nmc)": {"r²SCAN+rVV10": -10.1, "r²SCAN": -5.2, "PBEsol": -7.9, "LDA": -28.6, "HSE06": -4.0, "methods_agree_on_the_sign": "yes"}}, "lowest_of_these": {"r²SCAN+rVV10": "monoclinic", "r²SCAN": "monoclinic", "PBEsol": "monoclinic", "LDA": "monoclinic or tetragonal (within 2 meV)", "HSE06": "monoclinic"}, "r²SCAN+rVV10_over_the_polar_phase_in_two_other_quasi_random_arrangements_searched_once_meV_per_formula_unit": [{"monoclinic": -25.0, "antipolar": 3.2, "tetragonal": -13.9}, {"monoclinic": -25.7, "antipolar": 2.8, "tetragonal": -10.3}], "changes": {"from": "ZrO2, stress-free", "the monoclinic (P2₁/c) phase's energy over the polar phase's, in meV per formula unit": {"r²SCAN+rVV10": 10.0, "r²SCAN": 9.8, "PBEsol": 10.1, "LDA": 10.2, "HSE06": 7.5, "methods_agree_on_the_sign": "yes"}, "the antipolar orthorhombic (Pbca) phase's energy over the polar phase's, in meV per formula unit": {"r²SCAN+rVV10": 18.2, "r²SCAN": 20.3, "PBEsol": 16.6, "LDA": 15.0, "HSE06": 21.5, "methods_agree_on_the_sign": "yes"}, "the tetragonal (P4₂/nmc) phase's energy over the polar phase's, in meV per formula unit": {"r²SCAN+rVV10": -36.9, "r²SCAN": -35.6, "PBEsol": -33.9, "LDA": -38.7, "HSE06": -35.7, "methods_agree_on_the_sign": "yes"}, "the polar phase's gap, in eV": {"r²SCAN+rVV10": -2.03, "r²SCAN": -2.07, "PBEsol": -1.78, "LDA": -1.75, "HSE06": -1.53, "methods_agree_on_the_sign": "yes"}, "the polar phase's last filled and first empty levels, in eV": {"HSE06": [0.02, -1.51]}}, "phases": {"polar orthorhombic (Pca2₁)": {"search": "PET-MAD relaxed 51 starts, of which 51 kept this phase, and r²SCAN+rVV10 refined 2.", "r²SCAN+rVV10": {"a_b_c_A": [5.287, 5.064, 5.091], "volume_per_cation_site_A3": 34.08, "by_element": {"Ge": {"coordination": 5.7, "bond_A": 1.934, "bader_charge_e": 2.5}, "Zr": {"coordination": 6.6, "bond_A": 2.143, "bader_charge_e": 2.69}, "Ce": {"coordination": 6.7, "bond_A": 2.261, "bader_charge_e": 2.41}, "O": {"coordination": 3.3, "bond_A": 2.135, "bader_charge_e": -1.34}}, "mean_anion_shifts_from_fluorite_A": {"tetragonal_along_a": 0.368, "polar_along_c": 0.26, "antipolar_along_c": 0.269}, "rms_shift_from_the_pure_phase_A": 0.11}, "r²SCAN": {"a_b_c_A": [5.305, 5.075, 5.105]}, "PBEsol": {"a_b_c_A": [5.272, 5.055, 5.079]}, "LDA": {"a_b_c_A": [5.225, 5.021, 5.04]}, "gap_eV": {"r²SCAN+rVV10": 2.37, "r²SCAN": 2.33, "PBEsol": 2.09, "LDA": 2.15, "HSE06": 3.99}}, "monoclinic (P2₁/c)": {"search": "PET-MAD relaxed 51 starts, of which 51 kept this phase, and r²SCAN+rVV10 refined 2.", "r²SCAN+rVV10": {"a_b_c_A": [5.349, 5.146, 5.193], "angles_deg": [90.0, 90.0, 99.0], "volume_per_cation_site_A3": 35.3, "by_element": {"Ge": {"coordination": 5.6, "bond_A": 1.929, "bader_charge_e": 2.51}, "Zr": {"coordination": 6.6, "bond_A": 2.139, "bader_charge_e": 2.68}, "Ce": {"coordination": 6.6, "bond_A": 2.245, "bader_charge_e": 2.41}, "O": {"coordination": 3.3, "bond_A": 2.134, "bader_charge_e": -1.33}}}, "r²SCAN": {"a_b_c_A": [5.372, 5.163, 5.194], "angles_deg": [90.0, 90.0, 99.1]}, "PBEsol": {"a_b_c_A": [5.33, 5.137, 5.189], "angles_deg": [90.0, 90.0, 99.3]}, "LDA": {"a_b_c_A": [5.273, 5.095, 5.162], "angles_deg": [90.0, 90.0, 99.3]}, "gap_eV": {"r²SCAN+rVV10": 2.49, "r²SCAN": 2.47, "PBEsol": 2.23, "LDA": 2.29, "HSE06": 4.12}, "last_filled_and_first_empty_levels'_shifts_from_the_polar_phase_eV": {"HSE06": [0.01, 0.14]}}, "antipolar orthorhombic (Pbca)": {"search": "PET-MAD relaxed 51 starts, of which 51 kept this phase, and r²SCAN+rVV10 refined 5.", "r²SCAN+rVV10": {"a_b_c_A": [5.255, 5.041, 5.088], "volume_per_cation_site_A3": 33.69, "by_element": {"Ge": {"coordination": 5.7, "bond_A": 1.956, "bader_charge_e": 2.48}, "Zr": {"coordination": 6.8, "bond_A": 2.149, "bader_charge_e": 2.69}, "Ce": {"coordination": 6.7, "bond_A": 2.256, "bader_charge_e": 2.41}, "O": {"coordination": 3.4, "bond_A": 2.141, "bader_charge_e": -1.34}}}, "r²SCAN": {"a_b_c_A": [5.264, 5.054, 5.103]}, "PBEsol": {"a_b_c_A": [5.244, 5.032, 5.077]}, "LDA": {"a_b_c_A": [5.206, 4.996, 5.036]}, "gap_eV": {"r²SCAN+rVV10": 2.42, "r²SCAN": 2.38, "PBEsol": 2.17, "LDA": 2.23, "HSE06": 4.07}, "last_filled_and_first_empty_levels'_shifts_from_the_polar_phase_eV": {"HSE06": [0.03, 0.11]}}, "tetragonal (P4₂/nmc)": {"search": "PET-MAD relaxed 51 starts, of which 51 kept this phase, and r²SCAN+rVV10 refined 2.", "r²SCAN+rVV10": {"a_b_c_A": [5.202, 5.091, 5.087], "volume_per_cation_site_A3": 33.68, "by_element": {"Ge": {"coordination": 4.0, "bond_A": 1.792, "bader_charge_e": 2.48}, "Zr": {"coordination": 6.7, "bond_A": 2.154, "bader_charge_e": 2.7}, "Ce": {"coordination": 7.7, "bond_A": 2.297, "bader_charge_e": 2.42}, "O": {"coordination": 3.2, "bond_A": 2.135, "bader_charge_e": -1.34}}, "rms_shift_from_the_pure_phase_A": 0.12, "share_of_Hf_and_Zr_with_eight_bonds_of_those_that_vacancies_allow": 1}, "r²SCAN": {"a_b_c_A": [5.231, 5.101, 5.097]}, "PBEsol": {"a_b_c_A": [5.176, 5.08, 5.075]}, "LDA": {"a_b_c_A": [5.047, 5.086, 5.047]}, "gap_eV": {"r²SCAN+rVV10": 2.69, "r²SCAN": 2.63, "PBEsol": 2.4, "LDA": 2.51, "HSE06": 4.22}, "last_filled_and_first_empty_levels'_shifts_from_the_polar_phase_eV": {"HSE06": [-0.13, 0.09]}}, "non-polar orthorhombic (Pbcn)": {"search": "PET-MAD relaxed 51 starts, of which 51 kept this phase, and r²SCAN+rVV10 refined 2.", "not_found": "In r²SCAN+rVV10 it relaxed to a structure nearer to the tetragonal phase. It ended 0.12 Å rms from the pure tetragonal phase, with 0 atoms over 0.7 Å from its sites, and 5% of the way to the polar phase. That end lies at -10.1 meV per formula unit from the polar phase."}}, "r²SCAN+rVV10_structure_of_the_polar_phase": {"cell_A": [[10.574, 0.0, 0.0], [0.0, 10.129, 0.0], [0.0, 0.0, 10.181]], "fractional_positions": {"Ge": "0.0311 0.9959 0.0153", "Zr": "0.0149 0.0104 0.4966; 0.9854 0.2344 0.2403; 0.9786 0.2406 0.7522; 0.0141 0.5105 0.9972; 0.0086 0.5054 0.5064; 0.9853 0.7391 0.2508; 0.9852 0.7488 0.7524; 0.2400 0.0074 0.2509; 0.2275 0.0080 0.7542; 0.2615 0.2410 0.9983; 0.2658 0.2391 0.5028; 0.2322 0.5096 0.7479; 0.2650 0.7401 0.0020; 0.2633 0.7456 0.5038; 0.5127 0.0074 0.9977; 0.5154 0.0112 0.4995; 0.4888 0.2396 0.2468; 0.4825 0.2451 0.7493; 0.5159 0.5099 0.9962; 0.5160 0.5102 0.4998; 0.4880 0.7436 0.2513; 0.4832 0.7429 0.7496; 0.7362 0.0056 0.2462; 0.7310 0.0111 0.7467; 0.7616 0.2433 0.9954; 0.7674 0.2426 0.4938; 0.7363 0.5059 0.2483; 0.7358 0.5119 0.7487; 0.7653 0.7488 0.0023; 0.7659 0.7443 0.4996", "Ce": "0.2396 0.5008 0.2577", "O": "0.1387 0.1339 0.1235; 0.1171 0.1462 0.3747; 0.1337 0.1471 0.6313; 0.0902 0.1244 0.8842; 0.0673 0.3991 0.1678; 0.1760 0.4075 0.4467; 0.0623 0.4129 0.6858; 0.1797 0.4051 0.9243; 0.1301 0.6472 0.1244; 0.1112 0.6445 0.3818; 0.1330 0.6466 0.6282; 0.1149 0.6457 0.8761; 0.0657 0.9096 0.1760; 0.1827 0.9108 0.4272; 0.0664 0.9101 0.6738; 0.1797 0.9109 0.9391; 0.3885 0.1017 0.1253; 0.3679 0.1091 0.3749; 0.3834 0.1078 0.6253; 0.3547 0.1106 0.8740; 0.3210 0.3288 0.1711; 0.4245 0.3502 0.4177; 0.3173 0.3437 0.6766; 0.4306 0.3431 0.9271; 0.3920 0.6122 0.1231; 0.3704 0.6164 0.3818; 0.3840 0.6090 0.6265; 0.3630 0.6065 0.8757; 0.3171 0.8392 0.1813; 0.4319 0.8468 0.4289; 0.3128 0.8429 0.6823; 0.4284 0.8434 0.9260; 0.6386 0.1403 0.1235; 0.6169 0.1437 0.3731; 0.6342 0.1479 0.6233; 0.6025 0.1422 0.8751; 0.5687 0.4074 0.1736; 0.6785 0.4075 0.4246; 0.5668 0.4119 0.6773; 0.6811 0.4104 0.9226; 0.6390 0.6425 0.1241; 0.6168 0.6435 0.3744; 0.6353 0.6452 0.6243; 0.6135 0.6466 0.8744; 0.5693 0.9069 0.1750; 0.6827 0.9103 0.4260; 0.5636 0.9099 0.6765; 0.6813 0.9104 0.9267; 0.8985 0.0969 0.1019; 0.8671 0.1056 0.3643; 0.8842 0.1089 0.6162; 0.8414 0.1302 0.8559; 0.8173 0.3334 0.1775; 0.9315 0.3420 0.4196; 0.8187 0.3502 0.6657; 0.9265 0.3502 0.9237; 0.8858 0.6027 0.1275; 0.8632 0.6069 0.3773; 0.8847 0.6134 0.6287; 0.8643 0.6200 0.8775; 0.8173 0.8371 0.1823; 0.9327 0.8435 0.4279; 0.8171 0.8449 0.6788; 0.9372 0.8641 0.9347"}}, "run_times": ["one phase's search with PET-MAD, and its r²SCAN+rVV10 relaxations in our DFT code, 20 runs (96 atoms): 128 to 470 s each on 8 vCPUs (AMD EPYC 9755, Intel Xeon, Intel Xeon 6975P-C).", "tighter r²SCAN+rVV10 relaxations of the phases in our DFT code, 12 runs (96 atoms): 50 to 75 s each on 8 vCPUs (AMD EPYC 9755).", "r²SCAN+rVV10 single points in our DFT code, with a search for lower electronic states and Bader charges (96 atoms): 1,834 s on 8 vCPUs (AMD EPYC 9755).", "the phases, bands and saddle relaxed again in r²SCAN, in our DFT code, with steps from PET-MAD (96 atoms): 3,035 s on 8 vCPUs (AMD EPYC 9755).", "tighter r²SCAN relaxations of the phases in our DFT code (96 atoms): 201 s on 8 vCPUs (AMD EPYC 9755).", "r²SCAN single points in our DFT code, with a search for lower electronic states (96 atoms): 1,253 s on 8 vCPUs (AMD EPYC 9755).", "the phases, bands and saddle relaxed again in PBEsol, in our DFT code, with steps from PET-MAD (96 atoms): 1,072 s on 8 vCPUs (AMD EPYC 9755).", "tighter PBEsol relaxations of the phases in our DFT code (96 atoms): 219 s on 8 vCPUs (AMD EPYC 9755).", "PBEsol single points in our DFT code, with a search for lower electronic states (96 atoms): 623 s on 8 vCPUs (AMD EPYC 9755).", "the phases, bands and saddle relaxed again in LDA, in our DFT code, with steps from PET-MAD (96 atoms): 1,879 s on 8 vCPUs (AMD EPYC 9755).", "tighter LDA relaxations of the phases in our DFT code (96 atoms): 183 s on 8 vCPUs (AMD EPYC 9755).", "LDA single points in our DFT code, with a search for lower electronic states (96 atoms): 531 s on 8 vCPUs (AMD EPYC 9755).", "HSE06 single points in our DFT code, with a search for lower electronic states (96 atoms): 83 s on one H100.", "r²SCAN+rVV10 single points in our DFT code, with a search for lower electronic states, 2 runs (96 atoms): 257 to 266 s each on 8 vCPUs (AMD EPYC 9755)."]}